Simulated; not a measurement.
{"formula": "Ca2CrWO6", "space_group": "P-1", "property": "band gap and magnetic moments under pressure", "method": {"name": "r²SCAN+U (U = 1 eV on Cr and 3 eV on W), from cells of slightly less and more volume with the shape and atoms relaxed, at 0 K", "program": "dft", "known_error": "In our tests of r²SCAN on nine mostly stiff crystals without moments, the gap's dE/d ln V was on average 1.0 eV from the measured one and its dE/dP 7 meV per GPa, though a soft crystal's error per GPa can be many times that, and those tests say nothing of a magnet's slopes."}, "notes": ["The slopes leave out spin–orbit coupling, which can change them.", "The remaining notes are on the crystal's structure and ground state.", "The gap in r²SCAN+U may be too narrow, but a U on Mo or W can also open a gap in a crystal that is really a metal.", "The magnetic orders were compared without spin–orbit coupling, which is strong on W, and can change which is lowest.", "r²SCAN+U can choose the wrong magnetic order, or give one to a crystal that really has none."], "caution": "Some of these results are doubtful; see the notes after them.", "structure": {"cell": {"a": 5.406, "b": 5.42, "c": 5.432, "alpha": 119.19, "beta": 119.31, "gamma": 90.79}, "sites": [["Ca", "2i", 0.2609, 0.7632, 0.5059], ["Cr", "1a", 0, 0, 0], ["W", "1e", 0.5, 0.5, 0], ["O", "2i", 0.158, 0.6608, 0.9164], ["O", "2i", 0.297, 0.202, 0.4967], ["O", "2i", 0.3068, 0.2035, 0.0013]], "relaxed_in": "r²SCAN+U (U = 1 eV on Cr and 3 eV on W)", "starting_structure": "a calculated one from the Materials Project"}, "values": {"gap_slope_with_pressure_meV_per_GPa": 0.9, "gap_slope_with_log_volume_eV": -0.16, "least_direct_gap_slope_with_log_volume_eV": -0.28, "log_moment_slope_with_log_volume": 0.34, "hydrostatic_bulk_modulus_GPa": 182}, "ground_state": {"method": "r²SCAN+U", "program": "dft", "energy_above_hull_meV_per_atom": 42, "band_gap_eV": 0.91, "band_gap_with_spin_orbit_eV": 0.92, "magnetic_order": "antiferromagnetic"}, "notes_on_the_results": {"notes": ["With 2% less and more volume (steps of 0.02 in ln V), and the shape and atoms relaxed, in the same magnetic order, the pressure changes by +3.78 and −3.50 GPa, which is a bulk modulus of 182 GPa. Each 1% of volume changes a by 0.44%, b by 0.27% and c by 0.41%, and the angles too.", "The r²SCAN+U gap changes by +4 meV when squeezed and by −3 meV when stretched, so dE/d ln V is −0.16 eV and dE/dP is 0.9 meV per GPa.", "The least direct gap changes by +6 meV when squeezed and by −5 meV when stretched, so its dE/d ln V is −0.28 eV and its dE/dP is 1.5 meV per GPa.", "The integral of the spin density's size, which is 0.39 μB per atom, changes by −0.69% when squeezed and by +0.67% when stretched, so d ln m/d ln V is 0.34.", "A slope of under 1 eV in the volume is within the method's error, so even its sign is unsure.", "The remaining notes are on the crystal's structure and ground state.", "The crystal's relaxation moved far from the starting structure.", "The crystal's relaxation began in space group P1 with 10 atoms in the primitive cell, and ended within 0.03 Å of the higher symmetry of space group P-1.", "Another structure of this formula, one from the Materials Project in space group P2_1/c, lies 18 meV per atom below the crystal.", "The lowest calculated mixture of competing phases rests on the fitted energy of W, with which that metal's compounds are usually off by 0.1 eV for each of its atoms, and seldom by over 0.3. Alloys and other metal-rich compounds of W are left out in r²SCAN+U, and one of them might lower the mixture."]}, "run_times": {"this_property": ["r²SCAN+U relaxation in a fixed cell, 9 runs (20 atoms, 180 k-points, spin-polarised): from 33 s (1 step) to 86 s (6 steps) on 16 vCPUs (AMD EPYC), summing to 10 min.", "r²SCAN+U single point with band energies, 3 runs (20 atoms, 180 k-points, spin-polarised): from 28 s (bands at 80 k-points) to 39 s (bands at 95 k-points) on 16 vCPUs (AMD EPYC), summing to 1.7 min.", "Together these used 3.2 vCPU-hours."]}}